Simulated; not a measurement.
{"formula": "Mn(N2H5)2(SO4)2", "space_group": "P-1", "property": "band gap", "method": {"name": "HSE06, without phonons or spin–orbit coupling", "program": "dft", "known_error": "We have no test on such salts of divalent manganese, and in our tests on ten ionic halides without moments, to which it gave 4 to 6 eV, HSE06 was 1.1 to 2.6 eV narrower than the measured band gap."}, "notes": ["Whether the gap is direct is judged in the zone of the magnetic cell, which is twice as large as the crystal's primitive cell and folds its bands.", "Excitations within a partly filled d shell can absorb light far below this gap.", "The remaining notes are on the crystal's structure and ground state.", "r²SCAN+U+rVV10 can choose the wrong magnetic order, or give one to a crystal that really has none."], "structure": {"cell": {"a": 5.406, "b": 5.767, "c": 7.332, "alpha": 93.44, "beta": 104.29, "gamma": 99.07}, "sites": [["Mn", "1a", 0, 0, 0], ["N", "2i", 0.0697, 0.8211, 0.2674], ["N", "2i", 0.2666, 0.6756, 0.2872], ["H", "2i", 0.0951, 0.287, 0.7215], ["H", "2i", 0.1279, 0.9349, 0.3884], ["H", "2i", 0.2206, 0.5496, 0.1739], ["H", "2i", 0.2888, 0.5969, 0.4129], ["H", "2i", 0.4387, 0.7856, 0.2888], ["S", "2i", 0.3605, 0.7431, 0.7788], ["O", "2i", 0.1639, 0.7183, 0.8909], ["O", "2i", 0.3077, 0.5275, 0.6446], ["O", "2i", 0.3393, 0.9518, 0.6721], ["O", "2i", 0.3766, 0.2353, 0.0919]], "relaxed_in": "r²SCAN+U+rVV10 (U = 1.7 eV on Mn)", "starting_structure": "a measured one from the Crystallography Open Database"}, "values": {"band_gap_eV": 5.74, "gap_type": "indirect", "least_direct_gap_eV": 5.88, "sizes_of_the_largest_moments_within_atomic_spheres_μB": {"Mn": 4.29}}, "ground_state": {"method": "r²SCAN+U+rVV10", "program": "dft", "energy_above_hull_meV_per_atom": 91, "band_gap_eV": 4.5, "magnetic_order": "antiferromagnetic"}, "run_times": {"this_property": ["HSE06 single point with band energies (50 atoms, 12 k-points, bands at 4 k-points, spin-polarised): 75 s on 16 vCPUs (AMD EPYC)."]}}